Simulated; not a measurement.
{"formula": "Sc16O15", "space_group": "R-3m", "property": "surface energy and work function", "of": {"face": "(1 0 -1 1)", "terminations": ["half a plane of Sc, with half a plane of O at 0.69 Å, 4 Sc at 1.34 Å, 4 O at 2.01 Å, 4 Sc at 2.68 Å and 4 O at 3.34 Å beneath it as cut", "half a plane of O, with half a plane of Sc at 0.70 Å and 3 O at 1.36 Å beneath it as cut"]}, "method": {"name": "r²SCAN on a slab", "program": "dft", "known_error": "In our r²SCAN tests, work functions were 0.2 eV too low on average and up to 0.7 (37 faces of 16 crystals), and five elements' mean surface energies within 21% of measurement; compounds' are untested."}, "notes": ["The surface stress is rough: in our test on one face of a metal, it went from 0.8 to 1.9 N/m with the mesh and the thickness.", "The cut isn't flat, but goes round some atoms.", "The cut breaks 25.9 Sc–O (2.20 to 2.25 Å) and 22.9 Sc–Sc (3.09 to 3.19 Å) bonds per nm², for the two new faces together.", "The slab's two sides differ, so its energy and stress are their means, and any pair of numbers is in the order of the terminations.", "The slab is bare and stoichiometric. A learned potential (PET-OMat) chose its cut and starting positions, from which r²SCAN relaxed it, with its middle held. A reconstruction may have been missed, and no other thickness was tried."], "caution": "Some of these results are doubtful; see the notes after them.", "values": {"mean_surface_energy_J_per_m2": 1.31, "work_function_eV": [3.23, 2.29], "mean_tensile_surface_stress_averaged_over_directions_N_per_m": 1.1, "outer_atoms_move_out_from_slab_middle_A": [{"Sc": -0.13}, {"O": -0.31}]}, "structure": {"cell": {"a": 6.297, "c": 30.786}, "sites": [["Sc", "6c", 0, 0, 0.1256], ["Sc", "6c", 0, 0, 0.3765], ["Sc", "18h", 0.1659, 0.8341, 0.2091], ["Sc", "18h", 0.167, 0.833, 0.9581], ["O", "3a", 0, 0, 0], ["O", "6c", 0, 0, 0.2506], ["O", "9d", 0.5, 0, 0.5], ["O", "9e", 0.5, 0, 0], ["O", "18h", 0.1632, 0.8368, 0.0827]], "relaxed_in": "r²SCAN", "starting_structure": "a calculated one from the Materials Project", "slab": {"atoms": 62, "thickness_A": 10.7, "surface_cell": {"a": 6.3, "b": 10.89, "gamma": 106.8}}}, "ground_state": {"method": "r²SCAN", "program": "dft", "energy_above_hull_meV_per_atom": 86, "magnetic_order": "none"}, "notes_on_the_results": {"notes": ["Those differ slightly, which adds to the error of any difference between the runs, and can by itself fail a check.", "Another cut of this face gives 1.3 J/m², as the mean of its two sides."]}, "run_times": {"this_property": ["The learned potential PET-OMat, first guess at the structure, which DFT may not use (31 atoms): 11 s on 4 vCPUs (AMD EPYC).", "The learned potential PET-OMat, screening and relaxations of candidate slabs, 4 runs: from 49 s (at most 112 atoms, 1 face) to 2.4 min (at most 200 atoms, 7 faces) on 16 vCPUs, summing to 6.5 min.", "r²SCAN relaxation in a fixed cell (93 atoms, 18 k-points, cell with vacuum, 8 steps): 65 s on one H100 GPU.", "r²SCAN single point (93 atoms, 45 k-points, cell with vacuum): 20 s on one H100 GPU.", "r²SCAN single point, 8 runs: from 41 s (31 atoms, 81 k-points, cell with vacuum) to 5.1 min (62 atoms, 45 k-points, cell with vacuum) on 16 vCPUs (Intel Xeon), summing to 19 min.", "r²SCAN single point (31 atoms, 585 k-points): 6.2 min on 4 vCPUs (Intel Xeon 6975P-C).", "r²SCAN relaxation in a fixed cell, 5 runs (cell with vacuum): from 27 s (31 atoms, 36 k-points, 6 steps) to 6.0 min (62 atoms, 24 k-points, 8 steps) on 16 vCPUs, summing to 16 min.", "Together these used 12 vCPU-hours and 85 s of an H100.", "These runs were for 6 cuts of its faces together."]}}